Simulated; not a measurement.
{"material": "amorphous Sc₀.₅Ti₀.₅O₁.₀₇N₀.₄₆ on In₂AsP", "family": "amorphous insulators on silicon, germanium and other cubic channels", "design": {"channel": "In2AsP", "host": "Ti", "guest": "Sc", "share": 0.5, "nitrogen": 0.3}, "what": "band alignment of amorphous Sc₀.₅Ti₀.₅O₁.₀₇N₀.₄₆ and In₂AsP(001), as the mean of 10 stacks", "method": "A stack is periodic, with two abrupt interfaces on In₂AsP(001), and has no native oxide, interlayer, hydrogen or fixed charge. Both of the channel's faces end in In. The insulator has just enough extra anions to take the electrons of the faces' cut bonds. The channel is an unstrained, ordered cell of eight atoms, and not a random alloy. The insulator was melted and quenched between the faces by the learned potential PET-MAD, with every mass set to 25 u, under restraints that keep the channel whole, its back bonds free of anions, the anions apart and the film unpolarised. Then r²SCAN relaxed it for up to about eight steps at one k-point, with the channel's inner planes held, and lined up the two sides by the potentials at their atoms. The insulator's edges are medians over 6 cells of the glass alone, which PET-MAD quenched and r²SCAN relaxed. They are from PBE0 with 1/ε∞ of exact exchange, in one snapshot of PET-MAD's zero-point and 300 K vibrations. The channel's edges are HSE06's at r²SCAN's lattice, with the valence edge raised as spin–orbit coupling raises r²SCAN's. The code is our DFT code, but for the channel's lattice and spin–orbit shift and the glass's ε∞, which are VASP's. The optical permittivity is from r²SCAN in VASP.", "check_against_measurements": {"summary": "This method failed its check, against internal photoemission from one group on 12 channels and photoemission from seven groups on silicon. Between channels, a change in the insulator's conduction edge over the channel's valence edge was 0.68 eV off (root mean square), where 0.5 was allowed and predicting no change gives 0.70. A change of insulator was 0.69 eV off for electrons, against 0.64, and 0.87 for holes, against 0.92. Without silica, both were about twice as far off as predicting no change. Against internal photoemission, the conduction edges of insulators other than silica lay 0.5 eV too low on silicon, on average, and 0.5 eV too high on germanium. Barriers for holes were 0.7 eV too high on average, and Al₂O₃'s and HfO₂'s on silicon 0.9 to 2.3 eV too high. Nine of the alloy channels weren't compared, SiGe among them. The channel's gap, which the barrier for electrons subtracts, is unchecked, as are the density, the permittivity and the bonds.", "properties": {}}, "caveats": ["The potential feels no long-range field, and it sets where the ions near the interface end up, and so the interface's dipole. Melting eight pairs again in r²SCAN moved their mean barriers by up to 0.7 eV, and the standard errors leave that out.", "A stack has a gap if r²SCAN gives it over 0.3 eV at its one k-point. The others are averaged in, and the mean is unsound if they are the majority.", "By our own rule, a cell is partly crystallised if its cations' strongest Bragg peak is over half a perfect crystal's. Glassy ones have 0.15 to 0.4 of it, and some lie between.", "The hybrid's gaps of these glasses can miss those of real films by about 2 eV either way. Silica's is 9.9 eV against a measured 8.9 (Afanas'ev and Stesmans, 2000)."], "percent_of_stacks_with_a_gap": 90.0, "channel_gap_ev": 0.743, "values": {"electron_barrier_ev": 1.579, "hole_barrier_ev": 1.369, "insulator_gap_ev": 3.691, "density_g_cm3": 3.669, "optical_permittivity": 5.401}, "standard_errors_of_sampling": {"electron_barrier_ev": 0.071, "hole_barrier_ev": 0.073, "insulator_gap_ev": 0.044, "density_g_cm3": 0.043, "optical_permittivity": 0.082}, "standard_deviation_between_stacks_ev": 0.169, "with_the_glass_edges_from": {"r2scan": {"electron_barrier_ev": 1.036, "hole_barrier_ev": 0.931}, "hse06": {"electron_barrier_ev": 1.495, "hole_barrier_ev": 1.411}, "dielectric_dependent_pbe0_at_rest": {"electron_barrier_ev": 1.631, "hole_barrier_ev": 1.526}}, "partly_crystallised_but_counted_with_the_rest": {"stacks": "0 of 10", "cells_of_the_glass": "0 of 6"}, "definitions": "The barrier for holes is the channel's valence edge less the insulator's, and that for electrons is the insulator's conduction edge less the channel's. By our own rule, the glass's valence edge passes over one filled level for every 20 anions, which in oxides usually puts it 0.2 to 0.7 eV under the highest, and with nitrogen can put it further. Its conduction edge passes over up to as many empty levels that are spread over fewer than ten atoms.", "run_times": ["r²SCAN and HSE06 on the channel's crystal in our DFT code (8 atoms): 118 s on 16 vCPUs (AMD EPYC).", "melt, quench and vibrations of the glass with PET-MAD, 6 runs (106 atoms): 1,530 to 4,937 s each on 4 vCPUs (AMD EPYC).", "r²SCAN relaxation of the glass in our DFT code, 6 runs (106 atoms): 172 to 680 s each on 16 vCPUs (AMD EPYC, Intel Xeon).", "levels of the glass in our DFT code, once with HSE06 and twice with dielectric-dependent PBE0, 6 runs (106 atoms): 257 to 718 s each on 16 vCPUs (AMD EPYC, Intel Xeon).", "melt and quench of the insulator on the channel with PET-MAD, 10 runs (255 atoms): 918 to 1,456 s each on 16 vCPUs (AMD EPYC).", "r²SCAN relaxation of the stack in our DFT code, 10 runs (255 atoms): 336 to 811 s each on 16 vCPUs (AMD EPYC, Intel Xeon)."]}